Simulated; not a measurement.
{"property": "binding of a point defect to a dislocation", "host": "GaAs", "host_structure": "zinc-blende", "dislocation": "30° Shockley partial", "burgers_vector": "1/6⟨112⟩, 2.31 Å long", "line": "⟨110⟩", "glide_plane": "{111}", "core": "Ga core", "form": "glide set, with its core atoms paired along the line", "defect": "As vacancy", "series": ["Substitutes for As, and its vacancy, at the 30° Shockley partial (Ga core) in GaAs, by defect", "As vacancy at the dislocations of GaAs, by dislocation"], "definition": "The defect's energy in the perfect crystal less that at its best place found at the core, each over the same cell without it, so that a positive value means attraction. The defect is defined by the atoms added and removed, and may take any shape. The main value has the Fermi level at the middle of each method's own gap, and on each side the charge that HSE06 makes stable there, among those found. The cores' own bands keep their filling.", "cell": "A periodic cell of 576 atoms, 16.0 Å long along the line, has two straight dislocations of opposite sign, joined by a ribbon of intrinsic stacking fault. Each lies 19 Å from the nearest other, and the cell was strained to cancel its mean stress, except along the line. The two cores are chemically unlike, and can carry opposite charges, which shifts each one's electrostatic potential. One dislocation takes the defect.", "method": "Plane-wave PAW DFT in our DFT code, at 0 K, with no vibrations or spin–orbit coupling. Every run has a cutoff of 330 eV (the middle of its fade, and below the program's default for many elements), with our DFT code's larger frozen core for As, and Gaussian smearing of 0.01 eV. r²SCAN relaxed the structures, at its own lattice. The values in HSE06 and a dielectric-dependent r²SCAN hybrid (8.6% exact exchange, which is 1/ε∞ in r²SCAN) are single points on those. Each supercell's energy follows our DFT code's search for lower electronic states, magnetic ones included. The reference is a perfect supercell of 576 atoms with the same length along the line. Forces are under 0.02 eV/Å, at the k-point (¼, ¼, ¼). Charged cells have Kumagai and Oba's correction, with r²SCAN's static permittivity (a mean of 13.7), and the two cells are aligned by the potential at the atoms farthest from the cores. A charge counts only where our own test finds its carriers bound to the defect, and not spread through the cell or along a core. A carrier that only a hybrid's own relaxation would trap is missed.", "search": "At the core the learned potential PET-MAD made 68 relaxations, from unlike sites and from random leaps. At each charge of the main search another learned potential relaxed 48 starts. In 128 more in all, a neighbour had filled the vacancy. DFT relaxed 43 structures: the lowest of those and some sites picked for their strain or bonding, and at other charges its own lowest and some with a bond opened. The perfect crystal was searched likewise, with 31 in DFT.", "known_errors": "This kind of calculation missed its small check against measurements. In Si, r²SCAN binds neutral O 44% and neutral B 90% more strongly than measured, and neutral Au 53% more weakly, though measurements average over sites. A weaker check of sites, mostly against images of nitride alloys, passed with 9 of 10: in eight cases in GaN, AlN and diamond (four from one experiment) r²SCAN puts the solute on the observed side of the core, as its size alone would, and in GaN it picks the dislocation that gathers more Al, but not the one that gathers more Mg. Binding energies in other hosts, and the charge levels, are unchecked. In 15 repeats, a cell with 1.8 times the atoms changed r²SCAN's binding by 0.025 eV (3%) on average, and by up to 0.08 eV (20%) for a charged dopant in GaAs. In 5, a longer line changed it by 0.016 eV (1%) on average. In 29 random cases, two searches from different seeds, one twice as wide and neither with exchanges of atoms, gave main values within 0.05 eV in 25. For a vacancy and an interstitial in SiC they differed by 0.6 and 0.7 eV (19 and 66%). In 6 cases the energy at some charge differed by over 0.1 eV, so the other charges and the levels are less sure. On 67 bindings in 14 semiconductors, r²SCAN in VASP differed by 0.024 eV (2%) on average, and at most by 0.18 eV (43%), for Cu in InP. That leaves out five in which VASP ended in another spin state, and those in which it gave no value. In 58 tests of r²SCAN, PBEsol and RPBE on small cells, these settings gave forces within 0.5% of those at 600 eV with the default cores.", "doubts": ["A charged defect's binding here includes the electrostatic potential of a charged line, which depends on the distance to the other core, and in a real crystal on its screening."], "charge": {"at_the_core": 1, "in_the_perfect_crystal": 1}, "binding_energy_eV": {"r²SCAN": 1.1, "HSE06": 1.14, "dielectric-dependent r²SCAN hybrid": 1.13}, "agreement": "All find attraction. They span 0.04 eV, or 4% of their mean size.", "by_charge": {"+3": {"r²SCAN at the core": "2 Ga at 1.79–1.96 Å from the defect's middle, 0.0 μB, but not stable while the clean core is neutral, so the core itself may hold these carriers", "r²SCAN in the perfect crystal": "4 Ga at 2.98 Å from the defect's middle, 0.0 μB, and metastable, as freeing carriers to a band gains 0.31 eV"}, "+2": {"r²SCAN at the core": "2 Ga at 1.82–2.04 Å from the defect's middle, 1.0 μB, but not stable while the clean core is neutral, so the core itself may hold these carriers", "r²SCAN in the perfect crystal": "4 Ga at 2.69–2.74 Å from the defect's middle, 1.0 μB, and metastable, as freeing carriers to a band gains 0.28 eV"}, "+1": {"r²SCAN at the core": "2 Ga at 1.82–2.07 Å from the defect's middle, 0.0 μB", "r²SCAN in the perfect crystal": "2 Ga at 2.01–2.03 Å from the defect's middle, 0.0 μB", "binding_eV": {"r²SCAN": 1.1, "HSE06": 1.14}}, "0": {"r²SCAN at the core": "3 Ga at 1.66–2.34 Å from the defect's middle, 1.0 μB", "r²SCAN in the perfect crystal": "3 Ga at 1.98–2.28 Å from the defect's middle, 1.0 μB", "binding_eV": {"r²SCAN": 1.12}}, "−1": {"r²SCAN at the core": "4 Ga at 1.88–2.24 Å from the defect's middle, 0.0 μB", "r²SCAN in the perfect crystal": "4 Ga at 2.05–2.06 Å from the defect's middle, 0.0 μB", "binding_eV": {"r²SCAN": 1.03, "HSE06": 1.07}}, "−2": {"r²SCAN at the core": "1 Ga + 3 As at 1.93–2.53 Å from the defect's middle, 1.0 μB, but not stable while the clean core is neutral, so the core itself may hold these carriers", "r²SCAN in the perfect crystal": "3 As + 1 Ga at 2.18–2.40 Å from the defect's middle, 1.0 μB, and metastable, as freeing carriers to a band gains 0.16 eV"}, "−3": {"r²SCAN at the core": "3 As + 1 Ga at 2.18–2.51 Å from the defect's middle, 0.0 μB, but not stable while the clean core is neutral, so the core itself may hold these carriers", "r²SCAN in the perfect crystal": "3 As + 1 Ga at 2.17–2.53 Å from the defect's middle, 0.0 μB"}}, "charge_levels": {"about": "Transitions between the charges that count, in eV above the perfect crystal's valence edge, so with no shallow, hydrogen-like ones. HSE06 has only the charges that r²SCAN makes stable, or nearly so, in or near its gap, at the core or in the crystal. The core's are given only within the window in which the clean core stays neutral, as judged by the clean array's bands and by opening a bond to trap two carriers.", "r²SCAN": {"crystal's_gap": 0.96, "in_the_perfect_crystal": {"+1/−1": 0.54, "−1/−3": 0.85}, "window": [0.18, 0.88], "at_the_core": {"+1/−1": 0.57}, "binding_eV_with_the_Fermi_level_at_the_window's_ends": [1.1, 0.98]}, "HSE06": {"crystal's_gap": 1.36, "in_the_perfect_crystal": {"+3/+1": 0.07, "+1/−1": 0.76, "−1/−3": 1.18}, "window": [0.42, 1.27], "at_the_core": {"+1/−1": 0.79}, "binding_eV_with_the_Fermi_level_at_the_window's_ends": [1.14, 0.88]}}, "by_place": {"about": "r²SCAN's binding at each unlike place that it relaxed, with the charge +1 there and in the perfect crystal.", "columns": ["x from the core's middle (Å)", "y", "the clean site's volume (% over the crystal's)", "nearest atoms", "binding (eV)"], "rows": [[2.2, -0.4, 0.6, "2 Ga at 1.82–2.07 Å from the defect's middle", 1.1], [-2.1, -0.3, -0.2, "2 Ga at 1.81–2.03 Å from the defect's middle", 1.06], [2.2, -0.4, 0.6, "3 Ga at 2.06–2.44 Å from the defect's middle", 0.96], [-2.1, -0.3, -0.2, "3 Ga at 2.04–2.43 Å from the defect's middle", 0.92], [-0.5, -3.5, 4.4, "2 Ga at 1.93–2.16 Å from the defect's middle", 0.65], [-1.9, -0.3, 8.5, "2 Ga at 2.14–2.36 Å from the defect's middle", 0.61], [8.8, -10.2, 0.1, "2 Ga at 2.01–2.02 Å from the defect's middle", 0.02, "between the dislocations"]]}, "structures_in_r²SCAN": {"about": "Of the main states. Atoms are given in Å from the middle of the defect, with z along the line, and at the core y normal to {111}. The crystal's nearest neighbours are 2.45 Å apart.", "clean_core": {"period_ang": 8.02, "in_8.02_ang_of_line": {"rings_of_3_4_5_or_7_atoms": {"5": 3}, "atoms_without_their_four_usual_neighbours": {"Ga bonded to 3 As and 1 Ga": 2}}, "shortest_and_longest_bonds_ang": {"Ga–As": [2.41, 2.56], "Ga–Ga": [2.48, 2.48]}, "least_and_greatest_bond_angle_deg": [88, 129]}, "at_the_core": {"ang_from_the_core's_middle": 2.3, "side": "level with its middle", "clean_site's_Voronoi_volume_percent_over_the_crystal's": 0.6, "clean_site's_neighbours": {"Ga": 4}, "electron's_potential_energy_at_the_clean_site_over_the_far_atoms'_eV": 0.31, "nearest_atoms": "2 Ga at 1.82–2.07 Å from the defect's middle", "ang_off_its_site": 0.01, "host_atoms_that_moved_over_0.3_bonds": 0, "moment_added_to_the_cell_muB": 0.0, "charge_correction_eV": 0.06, "atoms": ["Ga -1.53 0.99 -0.01", "Ga 0.53 0.97 1.75", "Ga -0.44 -2.86 -0.52", "Ga 1.32 0.97 -2.47", "Ga -1.97 1.02 -2.60", "As 3.02 0.10 1.81", "As 0.76 -3.18 1.57", "As 1.25 3.32 -1.77", "As -3.90 0.12 0.79", "As -0.26 0.11 3.98", "As -2.12 3.38 0.41", "As 3.45 -0.03 -2.13", "As -0.21 0.05 -4.12", "As 1.21 3.34 2.24", "As 0.84 -3.29 -2.51", "Ga 3.13 -2.36 1.63", "Ga 0.11 4.26 0.30", "Ga -0.43 -2.33 3.61", "As -2.82 -3.22 -0.85"]}, "in_the_perfect_crystal": {"nearest_atoms": "2 Ga at 2.01–2.03 Å from the defect's middle", "ang_off_its_site": 0.0, "host_atoms_that_moved_over_0.3_bonds": 0, "moment_added_to_the_cell_muB": 0.0, "charge_correction_eV": 0.06, "atoms": ["Ga -0.98 0.44 -1.70", "Ga -0.12 -2.01 -0.21", "Ga 2.68 0.94 -0.01", "Ga -1.36 0.95 2.34", "As 1.06 -3.10 1.83", "As -1.11 3.04 -1.91", "As -3.42 -0.03 -1.98", "As 0.00 -0.03 -3.95", "As -2.30 -3.22 -0.03", "As 1.12 -3.22 -2.01", "As 3.48 -0.01 2.04", "As 2.31 3.31 0.01", "As -1.15 3.31 2.01", "As 0.02 -0.01 4.05", "As 3.49 -0.02 -2.06", "As -3.53 -0.02 2.00"]}}, "run_times": ["r²SCAN relaxation of the host alone in the dipole's cell, with a search for lower electronic states, in our DFT code (576 atoms): 48 s on one H200.", "a search of a defect's sites and shapes, with the learned potential PET-MAD, 2 runs (576 atoms): 198 to 223 s each on 16 vCPUs (AMD EPYC, Intel Xeon).", "r²SCAN relaxation of the defect in the dipole's cell, with a search for lower electronic states, in our DFT code, 27 runs (575 atoms): 46 to 264 s each on one H100.", "r²SCAN relaxation of the defect in the dipole's cell, with a search for lower electronic states, in our DFT code, 16 runs (575 atoms): 45 to 118 s each on one H200.", "relaxations with a learned potential, and not DFT, 22 runs (575 atoms): 4 to 20 s each on one shared H100.", "HSE06 single point of the defect in the dipole's cell, with a search for lower electronic states, in our DFT code, 4 runs (575 atoms): 95 to 108 s each on one H100.", "HSE06 single point of the host alone in the dipole's cell, with a search for lower electronic states, in our DFT code (576 atoms): 93 s on one H100.", "HSE06 single point of the defect in the dipole's cell, with a search for lower electronic states, in our DFT code (575 atoms): 83 s on one H200.", "r²SCAN relaxation of carriers that the clean core traps, in the dipole's cell, with a search for lower electronic states, in our DFT code, 2 runs (576 atoms): 45 to 261 s each on one H200.", "HSE06 single point of carriers that the clean core traps, in the dipole's cell, with a search for lower electronic states, in our DFT code (576 atoms): 93 s on one H200.", "dielectric-dependent r²SCAN hybrid single point of the defect in the dipole's cell, with a search for lower electronic states, in our DFT code (575 atoms): 126 s on one H100.", "dielectric-dependent r²SCAN hybrid single point of the host alone in the dipole's cell, with a search for lower electronic states, in our DFT code (576 atoms): 113 s on one H200.", "r²SCAN relaxation of the host alone in the perfect supercell, with a search for lower electronic states, in our DFT code (576 atoms): 41 s on one H100.", "r²SCAN relaxation of the defect in the perfect supercell, with a search for lower electronic states, in our DFT code, 20 runs (575 atoms): 44 to 157 s each on one H100.", "r²SCAN relaxation of the defect in the perfect supercell, with a search for lower electronic states, in our DFT code, 11 runs (575 atoms): 43 to 133 s each on one H200.", "HSE06 single point of the defect in the perfect supercell, with a search for lower electronic states, in our DFT code (575 atoms): 89 s on one H200.", "HSE06 single point of the host alone in the perfect supercell, with a search for lower electronic states, in our DFT code (576 atoms): 87 s on one H200.", "HSE06 single point of the defect in the perfect supercell, with a search for lower electronic states, in our DFT code, 3 runs (575 atoms): 95 to 100 s each on one H100.", "dielectric-dependent r²SCAN hybrid single point of the defect in the perfect supercell, with a search for lower electronic states, in our DFT code (575 atoms): 127 s on one H100.", "dielectric-dependent r²SCAN hybrid single point of the host alone in the perfect supercell, with a search for lower electronic states, in our DFT code (576 atoms): 114 s on one H200."]}